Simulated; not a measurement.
{"title": "A matched pair for the selective deposition of SiO₂: SiH₃(NiPr₂), with SiMe₃(NMe₂) as the inhibitor, on Mo(110) and on Si₃N₄", "precursor": "SiH₃(NiPr₂) [(diisopropylamino)silane]", "inhibitor": "SiMe₃(NMe₂) [(dimethylamino)trimethylsilane]", "co-reactant": "H₂O [water]", "series": ["Selective deposition: SiH₃(NiPr₂) [(diisopropylamino)silane], after SiMe₃(NMe₂) [(dimethylamino)trimethylsilane], on two surfaces. The first is each member in turn, and the second is amorphous Si₃N₄ with 4.3 NH₂ and 4.3 NH per nm²", "Selective deposition: each precursor, after SiMe₃(NMe₂) [(dimethylamino)trimethylsilane], on two surfaces. The first is bare Mo(110), and the second is amorphous Si₃N₄ with 4.3 NH₂ and 4.3 NH per nm²"], "method": "Plane-wave PAW DFT, on periodic slabs. Learned potentials quenched any glass and proposed the poses and paths, and r²SCAN+rVV10 refined the lowest, so it gives the structures, bond lengths and charges. The other functionals' energies are single points on those structures, with hybrids only where the slab has a gap. A lower pose or path may exist, and only a few sorts of first reaction were searched. On a layer those were up to three sorts at what is left of the surface, and one attack on the inhibitor.", "known_errors": "Such calculations failed our test of whether they predict a measured selectivity. A kinetic rule, which we fixed beforehand, turned their energies into a call of growth on one surface, on the other, or with no selectivity. It was right for 22 of 50 published cases (44%), where always saying “no selectivity” is right for 25. Of the 25 selective cases it got 6 and had 3 backwards, and it called 9 of the other 25 selective. Where all the functionals agreed it was right for 19 of 38. On 24 further cases it got 11, as does that same guess. This tests the slabs, the energies and that rule together, and says nothing of any one energy's accuracy. The simpler comparisons of rates that are given here weren't tested themselves, and neither they nor the methods' agreement should be read as a forecast of whether or where a film grows. Each surface is one small, ideal patch, which is taken to stay as it is. A rate is that of the most reactive site that was found, however scarce, so a face with few such sites can seem as reactive as one with many. Steps, grain boundaries, dirt, later reactions, the precursor's decomposition in the gas and the growth of nuclei are left out, so a ratio of first steps' rates isn't a film's selectivity. This method's transition states missed our check against measurements: r²SCAN+rVV10 put 18 of 19, mostly of small molecules on silicon and metals, lower against the gas than experiments do, and was off by 0.38 eV on average (76% of their mean size, or 3.7 decades in a rate at 250 °C), and rev-vdW-DF2 by 0.30 eV (59%). A second check judged r²SCAN+rVV10's mean errors by pass marks that we fixed beforehand. Its measurements are mostly of small molecules, and its desorptions mostly of weakly bound ones, near 200 K. The 55 free-energy barriers to desorption from metals were 22% off, mostly too high, which passes, but is no better than guessing one value for all (rev-vdW-DF2 was 30% off, mostly too low, and misses). Without Au and Ag r²SCAN+rVV10's error is 32%, which would miss. The 31 on bare oxides and graphite were 18% off, which passes (rev-vdW-DF2 was 29% off, and misses). The 20 prefactors of desorption were 1.5 decades off, mostly too high, which only just passes, but is no better than guessing one value for all. The 16 free-energy barriers to a first reaction on metals were 26% off, mostly too low, which misses (rev-vdW-DF2 was 26% off, mostly too low, and misses). The 14 free-energy barriers to a layer's decomposition on metals were 51% off, mostly too high, which misses, and is no better than guessing one value for all (rev-vdW-DF2 was 50% off, and misses). The worst was four times too high, in a perfect layer that left its fragments no free site, and 3 more layers gave no value. The 10 chances that a precursor reacts at a collision were 4.2 decades off, too high in 8, which misses, and is no better than guessing one value for all (rev-vdW-DF2 was 4.0 decades off, too high in 8, and misses). About half of those references are our estimates from the dose that saturates a face, whereas the calculation is for its best site. The 12 chances that H₂ or CH₄ reacts at a collision with a metal were 1.6 decades off, too high in 12, which passes (rev-vdW-DF2 was 1.0 decades off, too high in 10, and passes). The 43 full layers' densities were 27% off, which misses. On metals the outcome was right for 42 of 43 molecules that react on heating, and 18 of 27 that leave whole, which misses. Another 5 of its slowest cases hadn't ended. No rate was checked for a precursor of Mo, Ru or Hf, on a native oxide, or for any precursor on a layer. The Si₃N₄ slab isn't in its lowest form. The values here count from the slab as it was prepared, unless they say otherwise.", "definitions": "Energies are electronic ones, in eV, with no zero-point term. A binding energy, a top and a reaction energy count from the surface and the molecule apart, and are negative where they lie lower. A reaction's top is its highest saddle, or what stands in for one, and its products may lie higher still. Its barrier is that top above the whole molecule's bound state, as it's given. No barrier was searched between that state and the gas or a path's start, so the desorption barrier is taken as the binding's size. A reaction's values are those of the site where its path was followed, and its product may lie lower at another. A table of the fastest reaction's rates takes each method's own fastest at each temperature. But on a layer each reaction's way in from the gas was followed too, and gives the top where it's the harder step. A layer's loss counts from the intact layer, with any co-reactant apart. It's that of one of the better-held molecules, so a weaker one may go sooner, and the last ones later. A method that has no value for it is given r²SCAN+rVV10's in the fates. Those and the uptakes are a freshly dosed layer's, before any co-reactant. A star marks what is bound to the surface, and ·H a molecule or ligand that has taken up a hydrogen.", "rates": {"about": "Rates are by transition-state theory, from each named method's energies on r²SCAN+rVV10's structures, with a value for each temperature. The spread is the range of the methods' logarithms. rev-vdW-DF2 and optB88-vdW are close kin, so their agreement shows little. Gases are ideal, with their translation, rigid rotation, symmetry number and spin. Calculated vibrations are r²SCAN+rVV10's harmonic ones, of the whole molecule and of the surface's light atoms that it engages. A small imaginary one counts as real, and any under 50 cm⁻¹ is raised to that. Vibrations from the clean face are r²SCAN+rVV10's harmonic ones for the same sort of state without the inhibitor, so they leave out any entropy that crowding takes. Estimated vibrations come from a rule of ours, which turns a gas's rigid motions into soft vibrations and is fitted to calculated ones, so their prefactors are only typical ones. On 919 calculated states, most of them outside that fit, it misses the free energy's thermal part by 12% on average (about 13-fold in a rate at 280 °C), and by far more with bulky ligands, so it's shifted to match a like calculated state where there is one. Every site is taken to cover 0.2 nm², to match the calculated one, to ignore its neighbours and to trap each molecule that strikes it while it's empty. Desorption follows from that by detailed balance. “At once” marks a constant over kT/h, about 10¹³ s⁻¹, where this theory fails and no spread is given. A reaction's rate is how fast an unreacted site is converted for good, if that were its only reaction. A product can fall back until its by-product leaves, or until a further step uses it up, which is assumed to take a second. Only the time that a site spends unreacted is counted, so a rate can exceed that step's. A reaction with no barrier, whose product lies below the bound molecule, is taken straight from the gas, with no wait as that molecule, so its rate is an upper limit. A layer's group that leaves as a molecule counts as lost only once it's in the gas. An H atom that splits off an arriving molecule on a metal is assumed not to return. The rate includes the wait for a molecule, so it can't exceed the collisions, and methods that all reach that limit may still differ on the barrier. Tunnelling, other conformers and a weakly bound molecule's free gliding are left out, so the spread isn't the whole error. These are single steps on an ideal face, and not rates of growth.", "celsius": [150, 250, 350], "pressures_Pa": {"precursor": 10, "inhibitor": 100, "co-reactant": 100}}, "surfaces": {"Mo(110)": {"is": "bare Mo(110)", "work_function_eV": {"r²SCAN+rVV10": 4.74}}, "Si₃N₄": {"is": "amorphous Si₃N₄ with 4.3 NH₂ and 4.3 NH per nm²", "note": "This is one patch of 1.2 nm² of one glass, whose sites differ from each other and from other patches'. Its top has tetrahedra that share an edge, which may be unusually reactive.", "slab's_band_edges_from_the_vacuum_eV": {"r²SCAN+rVV10": {"highest_filled": -4.53, "lowest_empty": -0.76}, "HSE06-D3(BJ)": {"highest_filled": -5.15, "lowest_empty": -0.75}}}}, "precursor_on_the_clean_surfaces": {"Mo(110)": {"cell": "1.12 nm², 64 atoms before the gas, 3×3 k-points and 510 eV", "whole_molecule": {"held_by": "3 bonds between its Si and the face's Mo and 3 bonds between its H and the face's Mo", "shortest_distances_Å": {"its Si to the face's Mo": 2.51, "its H to the face's Mo": 1.79}, "its_most_stretched_bond": "Si–H, by 17%", "bader_charge_of_the_bound_molecule_e": -0.64, "binding_energy_eV": {"r²SCAN+rVV10": -3.29, "rev-vdW-DF2": -2.91, "optB88-vdW": -2.79, "spread": "0.50 eV (15%)"}, "vibrations": "calculated", "desorption": {"log10_prefactor_per_second_at_250_C": 18.6, "log10_rate_constant_per_second": {"r²SCAN+rVV10": [-20.5, -13.0, -8.0], "rev-vdW-DF2": [-16.0, -9.4, -4.9], "optB88-vdW": [-14.5, -8.2, -3.9], "spread": [6.0, 4.8, 4.1]}}}, "fastest_reaction_by_r²SCAN+rVV10_at_250_C": {"equation": "SiH₃(NiPr₂) → SiH₂(NiPr₂)* + H*", "doubts": ["Some of these results are doubtful; see the notes after them."], "sort": "scission of its Si–H bond", "bader_charge_of_the_gas's_atoms_at_its_end_e": -0.91, "vibrations": "calculated", "notes_on_the_results": {"doubts": ["No barrier was found on the path to its product, so its rate is an upper limit."]}}, "log10_rate_of_the_fastest_reaction_per_site_per_second": {"r²SCAN+rVV10": [4.3, 4.3, 4.3], "rev-vdW-DF2": [4.3, 4.3, 4.3], "optB88-vdW": [4.3, 4.3, 4.3], "spread": [0.0, 0.0, 0.0]}, "other_reactions": [{"equation": "SiH₃(NiPr₂) → SiH₃* + NiPr₂*", "r²SCAN+rVV10": {"top_eV": -2.73}, "notes_on_the_results": {"doubts": ["At 250 °C its product mostly falls back."]}}, {"equation": "SiH₃(NiPr₂) → C₆H₁₆NSi* + H*, by C–H scission", "r²SCAN+rVV10": {"top_eV": -2.59}}]}, "Si₃N₄": {"cell": "1.16 nm², 105 atoms before the gas, 1×1 k-points and 510 eV", "whole_molecule": {"held_by": "no bond or hydrogen bond, going by distances", "shortest_distances_Å": {"its Si to the face's H": 2.71}, "bader_charge_of_the_bound_molecule_e": -0.01, "binding_energy_eV": {"r²SCAN+rVV10": -0.68, "rev-vdW-DF2": -0.59, "optB88-vdW": -0.82, "HSE06-D3(BJ)": -0.81, "ωB97M-V": -0.78, "spread": "0.23 eV (34%)"}, "vibrations": "calculated", "desorption": {"log10_prefactor_per_second_at_250_C": 17.8, "log10_rate_constant_per_second": {"r²SCAN+rVV10": [11.0, 12.3, "at once"], "rev-vdW-DF2": [12.0, "at once", "at once"], "optB88-vdW": [9.4, 11.0, 12.1], "HSE06-D3(BJ)": [9.4, 11.0, 12.1], "ωB97M-V": [9.8, 11.3, 12.3], "spread": [2.6, null, null]}}}, "fastest_reaction_by_r²SCAN+rVV10_at_250_C": {"equation": "N–H* + SiH₃(NiPr₂) → N–SiH₃* + HNiPr₂", "doubts": ["Some of these results are doubtful; see the notes after them."], "sort": "exchange of its NiPr₂ with the face's N–H", "lengths_at_its_top_Å": {"N–H, parting": 1.18, "H–N, forming": 1.44, "Si–N, forming": 1.86}, "barrier_eV": {"r²SCAN+rVV10": 1.21, "rev-vdW-DF2": 1.17, "optB88-vdW": 1.24, "HSE06-D3(BJ)": 1.19, "ωB97M-V": 1.35, "spread": "0.18 eV (15%)"}, "top_eV": {"r²SCAN+rVV10": 0.53, "rev-vdW-DF2": 0.58, "optB88-vdW": 0.42, "HSE06-D3(BJ)": 0.37, "ωB97M-V": 0.57, "spread": "0.21 eV (40%)"}, "reaction_energy_with_the_by_product_in_the_gas_eV": {"r²SCAN+rVV10": -0.5, "rev-vdW-DF2": -0.48, "optB88-vdW": -0.51, "HSE06-D3(BJ)": -0.6, "ωB97M-V": -0.51, "spread": "0.12 eV (24%)"}, "desorption_barrier_of_the_by_product_eV": {"r²SCAN+rVV10": 0.41, "rev-vdW-DF2": 0.34, "optB88-vdW": 0.54, "HSE06-D3(BJ)": 0.47, "ωB97M-V": 0.48, "spread": "0.20 eV (49%)"}, "vibrations": "calculated", "log10_prefactor_per_second_at_250_C": 11.4, "notes_on_the_results": {"doubts": ["Another proposed path, which might be lower, came to nothing in DFT."]}}, "log10_rate_of_the_fastest_reaction_per_site_per_second": {"r²SCAN+rVV10": [-8.3, -7.1, -6.3], "rev-vdW-DF2": [-8.9, -7.7, -6.8], "optB88-vdW": [-7.0, -6.1, -5.5], "HSE06-D3(BJ)": [-6.5, -5.7, -5.1], "ωB97M-V": [-8.9, -7.6, -6.7], "spread": [2.4, 2.0, 1.7]}, "other_reactions": [{"equation": "N–H* + SiH₃(NiPr₂) → N–SiH₂(NiPr₂)* + H₂", "doubts": ["Some of these results are doubtful; see the notes after them."], "r²SCAN+rVV10": {"top_eV": 0.64, "reaction_energy_with_the_by_product_in_the_gas_eV": -0.91, "the_same_with_the_product_settled_to_a_lower_form_which_the_rates_do_not_use_eV": -1.09}, "notes_on_the_results": {"doubts": ["Another proposed path, which might be lower, came to nothing in DFT."]}}]}}, "inhibitor_on_the_clean_surfaces": {"Mo(110)": {"cell": "1.12 nm², 64 atoms before the gas, 3×3 k-points and 510 eV", "whole_molecule": {"held_by": "1 bond between its N and the face's Mo", "shortest_distances_Å": {"its N to the face's Mo": 2.45}, "its_most_stretched_bond": "Si–N, by 5%", "bader_charge_of_the_bound_molecule_e": -0.12, "binding_energy_eV": {"r²SCAN+rVV10": -1.33, "rev-vdW-DF2": -1.1, "optB88-vdW": -1.15, "spread": "0.23 eV (17%)"}, "vibrations": "calculated", "desorption": {"log10_prefactor_per_second_at_250_C": 18.6, "log10_rate_constant_per_second": {"r²SCAN+rVV10": [3.2, 6.1, 8.1], "rev-vdW-DF2": [5.9, 8.4, 10.0], "optB88-vdW": [5.3, 7.9, 9.6], "spread": [2.7, 2.3, 1.9]}}}, "fastest_reaction_by_r²SCAN+rVV10_at_250_C": {"equation": "SiMe₃(NMe₂) → C₅H₁₄NSi* + H*, by C–H scission", "doubts": ["Some of these results are doubtful; see the notes after them."], "sort": "scission of one of its C–H bonds", "lengths_at_its_top_Å": {"C–H, parting": 1.43}, "bader_charge_of_the_gas's_atoms_at_its_end_e": -1.11, "barrier_eV": {"r²SCAN+rVV10": 0.41, "rev-vdW-DF2": 0.4, "optB88-vdW": 0.48, "spread": "0.08 eV (20%)"}, "top_eV": {"r²SCAN+rVV10": -0.92, "rev-vdW-DF2": -0.7, "optB88-vdW": -0.67, "spread": "0.25 eV (27%)"}, "vibrations": "calculated", "log10_prefactor_per_second_at_250_C": 12.0, "notes_on_the_results": {"doubts": ["Its reaction energy is that of a lower form of the product, to which no way was calculated."]}}, "log10_rate_of_the_fastest_reaction_per_site_per_second": {"r²SCAN+rVV10": [5.4, 5.3, 5.3], "rev-vdW-DF2": [5.4, 5.3, 4.8], "optB88-vdW": [5.4, 5.2, 4.6], "spread": [0.0, 0.1, 0.7]}, "other_reactions": [{"equation": "SiMe₃(NMe₂) → SiC₄H₁₂N* + CH₃*", "doubts": ["Some of these results are doubtful; see the notes after them."], "r²SCAN+rVV10": {"top_eV": -0.85}, "notes_on_the_results": {"doubts": ["Its reaction energy is that of a lower form of the product, to which no way was calculated."]}}, {"equation": "SiMe₃(NMe₂) → SiMe₃* + NMe₂*", "doubts": ["Some of these results are doubtful; see the notes after them."], "notes_on_the_results": {"doubts": ["No path was found.", "On its path the molecule comes near its periodic image, so the values include that contact."]}}]}, "Si₃N₄": {"cell": "1.16 nm², 105 atoms before the gas, 1×1 k-points and 510 eV", "whole_molecule": {"held_by": "1 hydrogen bond between its N and the face's H", "shortest_distances_Å": {"its N to the face's H": 2.12}, "bader_charge_of_the_bound_molecule_e": 0.01, "binding_energy_eV": {"r²SCAN+rVV10": -0.71, "rev-vdW-DF2": -0.63, "optB88-vdW": -0.85, "HSE06-D3(BJ)": -0.76, "ωB97M-V": -0.79, "spread": "0.22 eV (31%)"}, "vibrations": "calculated", "desorption": {"log10_prefactor_per_second_at_250_C": 17.7, "log10_rate_constant_per_second": {"r²SCAN+rVV10": [10.6, 12.0, 12.9], "rev-vdW-DF2": [11.5, 12.8, "at once"], "optB88-vdW": [9.0, 10.7, 11.8], "HSE06-D3(BJ)": [10.0, 11.5, 12.5], "ωB97M-V": [9.7, 11.3, 12.3], "spread": [2.5, 2.1, null]}}}, "fastest_reaction_by_r²SCAN+rVV10_at_250_C": {"equation": "N–H* + SiMe₃(NMe₂) → N–SiMe₃* + HNMe₂", "sort": "exchange of its NMe₂ with the face's N–H", "lengths_at_its_top_Å": {"N–H, parting": 1.58, "H–N, forming": 1.1, "Si–N, forming": 2.41}, "barrier_eV": {"r²SCAN+rVV10": 1.38, "rev-vdW-DF2": 1.32, "optB88-vdW": 1.37, "HSE06-D3(BJ)": 1.37, "ωB97M-V": 1.45, "spread": "0.13 eV (9%)"}, "top_eV": {"r²SCAN+rVV10": 0.67, "rev-vdW-DF2": 0.69, "optB88-vdW": 0.52, "HSE06-D3(BJ)": 0.61, "ωB97M-V": 0.66, "spread": "0.17 eV (25%)"}, "reaction_energy_with_the_by_product_in_the_gas_eV": {"r²SCAN+rVV10": -0.42, "rev-vdW-DF2": -0.34, "optB88-vdW": -0.43, "HSE06-D3(BJ)": -0.54, "ωB97M-V": -0.44, "spread": "0.20 eV (48%)"}, "desorption_barrier_of_the_by_product_eV": {"r²SCAN+rVV10": 0.5, "rev-vdW-DF2": 0.45, "optB88-vdW": 0.59, "HSE06-D3(BJ)": 0.53, "ωB97M-V": 0.55, "spread": "0.14 eV (28%)"}, "vibrations": "calculated", "log10_prefactor_per_second_at_250_C": 11.4}, "log10_rate_of_the_fastest_reaction_per_site_per_second": {"r²SCAN+rVV10": [-9.9, -8.2, -7.1], "rev-vdW-DF2": [-10.1, -8.4, -7.2], "optB88-vdW": [-8.0, -6.8, -5.9], "HSE06-D3(BJ)": [-9.2, -7.7, -6.6], "ωB97M-V": [-9.8, -8.1, -7.0], "spread": [2.1, 1.6, 1.3]}}}, "inhibitor_layers": {"Mo(110)": {"form": "a layer of SiC₅H₁₄N from SiMe₃(NMe₂), held by C–Mo and N–Mo bonds (SiMe₃(NMe₂) → SiC₅H₁₄N* + ½ H₂)", "molecules_in_the_cell": 3, "molecules_per_nm2": 2.0, "height_Å": 5.5, "bonds_to_the_face": {"C–Mo": {"for_each_molecule": 2.3, "mean_Å": 2.36}, "N–Mo": {"for_each_molecule": 1.0, "mean_Å": 2.44}}, "share_of_the_face_hidden_from_above": 0.82, "widest_opening_from_above_Å": 1.9, "widest_opening_with_one_missing_Å": 7.2, "energy_of_adding_the_first_eV": {"r²SCAN+rVV10": -1.64, "rev-vdW-DF2": -1.46, "optB88-vdW": -1.42, "spread": "0.22 eV (13%)"}, "loss_by_heat": {"equation": "C₅H₁₄NSi* → CH₂* + C₄H₁₂NSi*", "doubts": ["Only the scission of one of each molecule's Si–C bonds was searched. Its other bonds may part far sooner.", "Some of these results are doubtful; see the notes after them."], "top_eV": {"r²SCAN+rVV10": 0.28, "rev-vdW-DF2": 0.26, "optB88-vdW": 0.36, "spread": "0.10 eV (36%)"}, "vibrations": "calculated and estimated", "log10_rate_of_crossing_its_top_per_molecule_per_second": {"r²SCAN+rVV10": [9.5, 10.1, 10.5], "rev-vdW-DF2": [9.8, 10.3, 10.7], "optB88-vdW": [8.6, 9.4, 9.9], "spread": [1.2, 0.9, 0.8]}, "notes_on_the_results": {"doubts": ["By r²SCAN+rVV10 at 250 °C its product mostly falls back, so its rate of crossing is an upper limit on its decomposing by this path.", "In C₅H₁₄NSi* → CH₂* + C₄H₁₂NSi* nothing was followed to the gas. Its products lie where the path ended, which may be far above their lowest places. So the molecule may decompose nearly as fast as it crosses that top."]}}, "loss_by_H₂O": {"equation": "C₅H₁₄NSi* + H₂O → SiMe₃(NMe₂) + OH*", "doubts": ["Some of these results are doubtful; see the notes after them."], "top_eV": {"r²SCAN+rVV10": 0.18, "rev-vdW-DF2": 0.24, "optB88-vdW": 0.16, "spread": "0.08 eV (44%)"}, "reaction_energy_with_the_by_product_in_the_gas_eV": {"r²SCAN+rVV10": 0.45, "rev-vdW-DF2": 0.39, "optB88-vdW": 0.39, "spread": "0.06 eV (13%)"}, "the_same_with_the_product_settled_to_a_lower_form_which_the_rates_do_not_use_eV": {"r²SCAN+rVV10": -0.12, "rev-vdW-DF2": -0.11, "optB88-vdW": -0.07, "spread": "0.05 eV (42%)"}, "vibrations": "calculated", "log10_rate_per_molecule_per_second": {"r²SCAN+rVV10": [1.1, 1.3, 1.6], "rev-vdW-DF2": [0.4, 0.8, 1.1], "optB88-vdW": [1.3, 1.5, 1.7], "spread": [0.9, 0.7, 0.6]}, "notes_on_the_results": {"doubts": ["This is of H₂O's binding. The face has rearranged under the bound molecule, in that 1 of its Mo–H and 1 of its Mo–C bonds parted. The binding includes that, and no barrier to it was searched for.", "The layer is crowded, in that its weakest molecule gains 0.4 eV less than a lone one in r²SCAN+rVV10. Any one molecule's loss can relieve that, so a fast loss may only thin the layer."]}}}, "Si₃N₄": {"no_layer": "No layer was built, since by r²SCAN+rVV10 the whole molecule leaves within a second even at 100 °C, and no reaction that was found would leave a lasting product within an hour at 1 kPa and up to 400 °C."}}, "precursor_on_a_layer_with_one_molecule_missing": {"Mo(110)": {"note": "These take the layer as given, though r²SCAN+rVV10 doesn't show it to stay at 150 or 250 or 350 °C.", "cell": "1.54 nm², with 130 atoms in the slab and its layer, 2×2 k-points and a cutoff of 510 eV", "not_searched": ["No further reaction was searched, since in the learned potential the precursor reacts freely with the face itself."], "whole_molecule": {"held_by": "bonding of its Si to the face's Mo and bonding of its H to the face's Mo", "shortest_distances_Å": {"its H to the face's Mo": 1.79, "its Si to the face's Mo": 2.46}, "height_of_its_Si_above_the_undisturbed_layer's_highest_heavy_atom_Å": -2.9, "bader_charge_of_the_bound_molecule_e": -0.78, "binding_energy_eV": {"r²SCAN+rVV10": -3.44, "rev-vdW-DF2": -3.11, "optB88-vdW": -3.09, "spread": "0.35 eV (10%)"}, "vibrations": "estimated", "desorption": {"log10_prefactor_per_second_at_250_C": 18.7, "log10_rate_constant_per_second": {"r²SCAN+rVV10": [-22.6, -14.6, -9.3], "rev-vdW-DF2": [-18.6, -11.5, -6.6], "optB88-vdW": [-18.4, -11.3, -6.5], "spread": [4.2, 3.3, 2.8]}}}, "fastest_reaction_by_r²SCAN+rVV10_at_250_C": {"equation": "SiH₃(NiPr₂) → SiH₂(NiPr₂)* + H*, where the product has changes beyond this equation (2 more H parted from the Si)", "doubts": ["Some of these results are doubtful; see the notes after them."], "sort": "scission of its Si–H bond", "vibrations": "from the clean face and estimated", "notes_on_the_results": {"doubts": ["No barrier was found on the path to its product, so its rate is an upper limit.", "That nothing hinders its way from the gas is the learned potential's finding alone.", "Other bonds changed too, or an inhibitor was pushed up, and the energies include that."]}}, "log10_rate_of_the_fastest_reaction_per_site_per_second": {"r²SCAN+rVV10": [4.3, 4.3, 4.3], "rev-vdW-DF2": [4.3, 4.3, 4.3], "optB88-vdW": [4.3, 4.3, 4.3], "spread": [0.0, 0.0, 0.0]}, "other_reactions": [{"equation": "SiH₃(NiPr₂) → its products* (Si–H parted)", "doubts": ["Some of these results are doubtful; see the notes after them."], "notes_on_the_results": {"doubts": ["No barrier was found.", "That nothing hinders its way from the gas is the learned potential's finding alone."]}}]}}, "comparison": {"about": "These are calculated steps on ideal slabs, and no forecast of whether or where a film grows, even where the methods agree. A rule that we built on such steps called 22 of 50 published cases of selective deposition rightly (44%), where always saying “no selectivity” gets 25. What follows comes from the same states as the rates above. The precursor's uptake is how often an empty site gains it for at least a second. Where the bound molecule stays that long, every collision is assumed to count, less any that a calculated saddle before that state turns back. Otherwise it's the collisions times the chance of its likeliest reaction that leaves its central atom there. It has a range where a product can fall back or carry that atom off, or where the whole molecule, if it ignored its neighbours, would fill most sites but leaves within a second, as the further step that uses that state up takes a second or no time. Where r²SCAN+rVV10 has a by-product leave within that second, its calculated exit is the further step, and gives no range. By our own criterion the inhibitor stays where a lone molecule takes the layer's form within 100 s at 100 Pa, and then can't return to the gas within a second. A form that loses an H to a metal, or an acidic one to a bare metallic nitride's N or a metal's adsorbed O (whose hop to the metal is assumed), stays instead unless it's over 0.2 eV uphill in free energy, with that H adsorbed or gone as H₂ at 0.1 Pa, and always where we lack the H's energy. The layer is then taken to be complete, unless heat removes one of its molecules, or takes one over the top of a scission on a metal (other than a β hydrogen's), within a second, which may only thin it, and the precursor then has no rate. Nor has it where a form that wouldn't last crosses such a top, or loses one of two fragments other than H, sooner than it returns to the gas. Otherwise, where no form stays the surface is taken to be clean, though a few molecules may still break there, and where only another form does, whose layer wasn't calculated, the precursor has no rate. A layer is full by our own cut-off on what a further molecule gains, and a missing molecule's site is as it was before the inhibitor came. Further bonds, cross-links and reactions of a molecule's leftover ligands are left out, and only a few sorts of loss were searched. A form that has given off a by-product is assumed not to return, though on a hydroxylated oxide it might, by taking a neighbouring OH's proton.", "the_inhibitor's_fate": {"Mo(110)": {"note": "These leave out a possible way of decomposing, which wasn't searched.", "r²SCAN+rVV10": ["thins or decomposes", "thins or decomposes", "thins or decomposes"], "rev-vdW-DF2": ["thins or decomposes", "thins or decomposes", "thins or decomposes"], "optB88-vdW": ["thins or decomposes", "thins or decomposes", "thins or decomposes"]}, "Si₃N₄": {"r²SCAN+rVV10": ["reacts too slowly to stay", "reacts too slowly to stay", "reacts too slowly to stay"], "rev-vdW-DF2": ["reacts too slowly to stay", "reacts too slowly to stay", "reacts too slowly to stay"], "optB88-vdW": ["reacts too slowly to stay", "reacts too slowly to stay", "reacts too slowly to stay"], "HSE06-D3(BJ)": ["reacts too slowly to stay", "reacts too slowly to stay", "reacts too slowly to stay"], "ωB97M-V": ["reacts too slowly to stay", "reacts too slowly to stay", "reacts too slowly to stay"]}}, "log10_of_the_precursor's_uptake_on_Mo(110)_over_that_on_Si₃N₄": {"without the inhibitor": {"r²SCAN+rVV10": [12.6, 11.4, 10.6], "rev-vdW-DF2": [13.3, 12.0, 11.1], "optB88-vdW": [11.4, 10.4, 9.8], "spread": [1.9, 1.6, 1.3]}}, "at_250_C": {"the inhibitor": "By r²SCAN+rVV10, on Mo(110) the inhibitor thins or decomposes, and on Si₃N₄ it reacts too slowly to stay. On Mo(110) heat breaks up a better-held molecule of the layer in very roughly 10^-10 s (C₅H₁₄NSi* → CH₂* + C₄H₁₂NSi*, -0.3 eV), though its fragments may rejoin. What that leaves can differ from the calculated gap. On Mo(110) H₂O removes a better-held molecule of the layer in about 10^-1 s (C₅H₁₄NSi* + H₂O → SiMe₃(NMe₂) + OH*, +0.4 eV), which may only thin it, as it's crowded. What that leaves can differ from the calculated gap.", "without the inhibitor": "By r²SCAN+rVV10, on Mo(110) the precursor binds by 3.3 eV and stays, and is assumed to be taken up at every collision, which is an upper limit, as any barrier on its way in is left out. On Si₃N₄ the precursor is taken up by reacting (N–H* + SiH₃(NiPr₂) → N–SiH₃* + HNiPr₂), at about 10^-7 s⁻¹. On Si₃N₄ that reaction may have an easier way than the one that is given, so the rate may be too low. Its calculated uptake is at least tenfold faster on Mo(110) by all 3 methods."}}, "run_times": {"about": "Measured hours of all the calculations that this pair draws on, most of which other records share. A card is a GPU.", "programs": ["dft", "dft", "PET-MAD-S 1.6.0", "simple-dftd3 1.7"], "r²SCAN+rVV10": {"core_hours": 1372.14}, "rev-vdW-DF2": {"core_hours": 115.98}, "optB88-vdW": {"core_hours": 136.46}, "HSE06-D3(BJ)": {"core_hours": 12.29, "card_hours": 0.02}, "ωB97M-V": {"core_hours": 49.71, "card_hours": 0.05}, "searches, and other runs": {"core_hours": 400.24, "card_hours": 0.16}}}